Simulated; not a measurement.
{"formula": "K3NdBi2Se6", "space_group": "C2/m", "property": "refractive index and optical absorption", "method": {"name": "r²SCAN+rVV10 by independent particles, moved to HSE06's gap, without excitons, local fields, phonons or spin–orbit coupling", "program": "Our DFT code (and our DFT code for the ground state's spin–orbit coupling)", "known_error": "We have no test with 4f electrons held in the core, and in our tests on 54 other crystals with direct gaps over 1.2 eV, it missed the refractive index measured below the gap by 3% on average."}, "notes": ["If p, d or f levels of Bi form a band edge, spin–orbit coupling mixes them, which can brighten a weak or forbidden transition, though not one that parity forbids. The 4f electrons of Nd are held in the core, so every transition from or to them is missing, and the real crystal can absorb light below these onsets.", "The onsets share the error of HSE06's gap. In our tests on 56 compounds of Tl, Pb or Bi, HSE06 without spin–orbit coupling missed the measured gap by 0.5 eV on average, and was usually too wide.", "Coordinates of k are in the reciprocal axes of the conventional cell.", "The remaining notes are on the crystal's structure and ground state.", "Nd is calculated as trivalent, with its 4f electrons held in the core, so their moment and levels are left out. Its PAW file is pslibrary's, regenerated with an added f projector that was set by agreement with VASP.", "Without spin–orbit coupling, the gap in r²SCAN+rVV10 of a compound of Pb, Bi or Po can be far wider than the real one, as it is in PbTe and Bi₂Te₃.", "With spin–orbit coupling a gap in r²SCAN+rVV10 is usually too narrow, so it needn't be nearer the real one than the gap without."], "structure": {"cell": {"a": 7.417, "b": 12.848, "c": 7.985, "beta": 108.03}, "sites": [["K", "2a", 0, 0, 0], ["K", "4g", 0, 0.3325, 0], ["Nd", "2d", 0, 0.5, 0.5], ["Bi", "4h", 0, 0.1666, 0.5], ["Se", "4i", 0.2368, 0, 0.7154], ["Se", "8j", 0.239, 0.3325, 0.715]], "relaxed_in": "r²SCAN+rVV10", "starting_structure": "a calculated one from the Alexandria database"}, "values": {"refractive_index_at_long_wavelengths": 2.71, "electronic_permittivity": 7.36, "refractive_index_at_589_nm": 3.04, "refractive_index_at_589_nm_by_polarisation": {"perpendicular to the ab plane": 2.78, "along b": 3.17, "along a": 3.17}, "birefringence_at_long_wavelengths": 0.248, "birefringence_at_589_nm": 0.39, "abbe_number": null, "onset_of_direct_absorption_at_1_per_μm_eV": 2.98, "onset_above_band_gap_eV": 0.37, "onset_of_direct_absorption_at_10_per_μm_eV": 3.04, "direct_absorption_at_589_nm_per_μm": 0, "efficiency_of_an_ideal_solar_cell_0.5_μm_thick_by_direct_absorption_percent": 4.6}, "ground_state": {"method": "r²SCAN+rVV10", "program": "Our DFT code, and our DFT code for spin–orbit coupling", "energy_above_hull_meV_per_atom": 0, "magnetic_order_without_4f_moments": "none"}, "notes_on_the_results": {"notes": ["Every transition is moved up by 0.29 eV, which makes the least direct gap 2.68 eV, as in HSE06. The band gap in HSE06 is 2.61 eV, and without phonons nothing is absorbed between the two.", "The transition across r²SCAN+rVV10's least direct gap, at the zone-boundary point k = (0, 0, 0.5), is forbidden or nearly so: its Kane energy 2|p|²/m is under 0.01 eV. The first transition at that point whose mean Kane energy is 1 eV or more lies 0.63 eV higher.", "Direct absorption that is under 1 per μm, but can still matter in a thick piece, begins at the least direct gap of 2.68 eV.", "The polarisations' onsets lie close together: their spread, from where one reaches 1 per μm to where all do, is 0.01 eV.", "Up to 10 eV, the mean ε₂, smoothed by 0.1 eV, has peaks of 16 at 4.1 eV and 7.1 at 6.5 eV.", "The mean index rises by 0.3400 from 656 to 486 nm, for an Abbe number of 6.0, which doesn't count, since the crystal absorbs at or near those wavelengths.", "The mean indices, the absorption, its onsets and the efficiency are from n and k averaged over the three principal polarisations, whose permittivities are the eigenvalues of the complex tensor. The electronic permittivity is the mean of those eigenvalues in the static limit, and so needn't be the mean index squared.", "Sunlight (AM1.5G) offers 5.0 mA/cm² above the band gap of 2.61 eV, of which a film 500 nm thick on a mirror, with no reflection at its front, absorbs 2.2 by direct transitions. With only the radiative loss of a perfect absorber with that gap, a film's efficiency would be 4.6%.", "Spin–orbit coupling, which is left out, narrows the least direct gap by an estimated 0.60 eV, and may move the onsets by as much. The absorption at 589 nm could then be much stronger. A solar cell's efficiency could be far from this one. That estimate is from r²SCAN's gaps with and without the coupling, in our DFT code.", "The remaining notes are on the crystal's structure and ground state.", "The earlier builds can't add it with PAW files that hold 4f electrons in the core. The two runs' gaps are 1.71 eV with the coupling and 2.33 eV without it, and the gap that is given adds that change to the ground state's own."]}, "run_times": {"this_property": ["Our DFT code, HSE06 single point with band energies (12 atoms, 3×3×3 k-mesh, bands at 6 k-points): 2.1 min on 16 vCPUs (Intel Xeon).", "Our DFT code, r²SCAN+rVV10 single point with independent-particle optics (12 atoms, 48 k-points, 151 bands, k·p interpolation between the k-points): 1.9 min on 4 vCPUs (Intel Xeon).", "Our DFT code, r²SCAN+rVV10 single point with independent-particle optics (12 atoms, 48 k-points, 1 k-point for the optics, 28 empty bands): 49 s on 4 vCPUs (Intel Xeon).", "Together these used 44 vCPU-minutes."]}}